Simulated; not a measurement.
{"formula": "CuTaPS5", "space_group": "P-1", "property": "refractive index and optical absorption", "method": {"name": "r²SCAN+rVV10 by independent particles, moved to HSE06's gap, without excitons, local fields, phonons or spin–orbit coupling", "program": "dft", "known_error": "In our tests on 54 crystals with direct gaps over 1.2 eV, it missed the refractive index measured below the gap by 3% on average, while Abbe numbers were about a quarter too high, and absorption near the edge was often only half the measured."}, "notes": ["The onsets share the error of HSE06's gap. In our tests on nine compounds of Cu with an early transition metal, HSE06 was usually too wide, by 0.3 eV on average, and in two such oxides of Ag it was within 0.25.", "Coordinates of k are in the reciprocal axes of the conventional cell.", "The remaining notes are on the crystal's structure and ground state.", "r²SCAN+rVV10 puts Cu's and Ag's filled d levels too high, so such a compound's gap is typically 0.6 to 1.1 eV too narrow, and can close."], "caution": "Some of these results are doubtful; see the notes after them.", "structure": {"cell": {"a": 6.925, "b": 6.934, "c": 14.774, "alpha": 77.99, "beta": 89.87, "gamma": 76.86}, "sites": [["Cu", "2i", 0.038, 0.3345, 0.3678], ["Cu", "2i", 0.4472, 0.7364, 0.8531], ["Ta", "2i", 0.2022, 0.5003, 0.4999], ["Ta", "2i", 0.2971, 0.5014, 0.9998], ["P", "2i", 0.0627, 0.223, 0.1515], ["P", "2i", 0.4648, 0.6536, 0.6417], ["S", "2i", 0.0081, 0.4656, 0.8864], ["S", "2i", 0.0671, 0.2069, 0.5253], ["S", "2i", 0.0918, 0.0884, 0.2839], ["S", "2i", 0.1541, 0.8619, 0.9219], ["S", "2i", 0.2547, 0.5475, 0.3305], ["S", "2i", 0.2753, 0.4517, 0.6696], ["S", "2i", 0.3183, 0.1413, 0.0767], ["S", "2i", 0.4146, 0.8847, 0.7035], ["S", "2i", 0.4419, 0.7535, 0.5009], ["S", "2i", 0.4752, 0.6095, 0.111]], "relaxed_in": "r²SCAN+rVV10", "starting_structure": "a guess, made by putting other elements into another crystal's structure, and relaxing or resizing it with learned potentials"}, "values": {"refractive_index_at_long_wavelengths": 2.67, "electronic_permittivity": 7.12, "refractive_index_at_589_nm": 2.93, "refractive_index_at_589_nm_by_polarisation": {"at 13° from b": 2.68, "nearly perpendicular to the ab plane": 3.02, "at 4° from a": 3.09}, "birefringence_at_long_wavelengths": 0.208, "birefringence_at_589_nm": 0.417, "abbe_number": null, "onset_of_direct_absorption_at_1_per_μm_eV": 1.48, "onset_above_band_gap_eV": 0.42, "onset_of_direct_absorption_at_10_per_μm_eV": 2.73, "direct_absorption_at_589_nm_per_μm": 1.4, "efficiency_of_an_ideal_solar_cell_0.5_μm_thick_by_direct_absorption_percent": 19.2}, "ground_state": {"method": "r²SCAN+rVV10", "program": "dft", "energy_above_hull_meV_per_atom": 13, "magnetic_order": "none"}, "notes_on_the_results": {"notes": ["Every transition is moved up by 0.61 eV, which makes the least direct gap 1.06 eV, as in HSE06. That is also its band gap.", "The transition across r²SCAN+rVV10's least direct gap, at the zone-boundary point k = (0, 0.5, 0.5), is forbidden or nearly so: its Kane energy 2|p|²/m is under 0.01 eV. The first transition at that point whose mean Kane energy is 1 eV or more lies 2.78 eV higher.", "Direct absorption that is under 1 per μm, but can still matter in a thick piece, begins at the least direct gap of 1.06 eV.", "Some polarisation reaches 1 per μm at 1.43 eV, and at 1.75 eV all of them do, a spread of 0.32 eV. The first polarisation lies at 28° from b and the last at 37° from a, 66° apart. In between, the strongest absorption falls back to 1.9 per μm, at 1.75 eV.", "Up to 8 eV, the mean ε₂, smoothed by 0.1 eV, has peaks of 0.46 at 1.7 eV, 5.4 at 3.2 eV and 8.1 at 4.7 eV.", "Light of 589 nm lies above the direct gap, so the index there is the real part of a complex one, which we haven't tested and which can change fast with the wavelength. The mean index rises by 0.3694 from 656 to 486 nm, for an Abbe number of 5.2, which doesn't count, since the crystal absorbs at or near those wavelengths.", "Sunlight (AM1.5G) offers 45.4 mA/cm² above the band gap of 1.06 eV, of which a film 500 nm thick on a mirror, with no reflection at its front, absorbs 27.8. With only the radiative loss of a perfect absorber with that gap, a film's efficiency would be 19.2%. That is as uncertain as the absorption near the edge.", "The shift exceeds the gap that it corrects, so the strength of the absorption near the edge is uncertain. Local fields would lower the index and the absorption most for light polarised perpendicular to its layers. In our tests on four layered semiconductors, that index less the one within the layers was 0.2 to 0.6 too high, so a large birefringence may be half the real one, and a small one many times too small or of the wrong sign."]}, "run_times": {"this_property": ["HSE06 single point with band energies (32 atoms, 18 k-points, bands at 6 k-points): 41 s on 32 vCPUs (AMD EPYC).", "r²SCAN+rVV10 single point with independent-particle optics (32 atoms, 50 k-points, 282 bands, k·p interpolation between the k-points): 97 s on 16 vCPUs (AMD EPYC).", "r²SCAN+rVV10 single point with independent-particle optics (32 atoms, 50 k-points, 1 k-point for the optics, 59 empty bands): 55 s on 16 vCPUs (AMD EPYC).", "Together these used 62 vCPU-minutes."]}}